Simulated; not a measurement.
{"step": "CH3C(C)CC(CH)CH3* → CH3C(C)CCCH3* + CH*", "face": "Ru(10-11)", "about": "Part of a network of reactions for the thermal atomic layer deposition of Ru on itself. The slab was cut from the crystal at rev-vdW-DF2's lattice (a = 2.711, c = 4.276 Å), and is 6.5 Å thick, with its lowest 50% of atoms held. In rev-vdW-DF2 its surface energy is 10% above that of the lowest face that was tried, (0001). In rev-vdW-DF2's tests of this slab with Cl, CO and an adatom, a finer k-mesh than the energies' moved an energy of adsorption by up to 0.02 eV (1.0%), a wider cell (where the site was the same) by 0.008 eV (0.4%), and more held layers by 0.09 eV (4.8%), where the percentages are of those energies' mean size.", "method": "Plane-wave PAW DFT in our DFT code. rev-vdW-DF2 made the structures and vibrations, from starts that learned potentials proposed, and r²SCAN+rVV10, optB88-vdW and RPBE are single points on those structures. optB88-vdW is close kin to rev-vdW-DF2, so their agreement shows little, and RPBE has no dispersion, so it binds large fragments too weakly. A star marks what is adsorbed. Each fragment is alone in its cell on a clean face, where a film that grows is crowded and rough. Energies are electronic, with no zero-point energy unless they say so. The slab is Ru56, with its lowest 28 atoms held, in a cell of 0.93 nm² by 25 Å, with a dipole correction. Its k-mesh is 2×2 shifted for structures and 3×3 for energies, which are extrapolated from a Gaussian smearing of 0.2 eV. Each energy had a search for lower electronic states. rev-vdW-DF2's also tested for a magnet, and the other methods have spin only where it found one. Wavenumbers are with the slab held still, so by the reduced mass the stretch of a bond to one of its atoms is too low, by up to about half where that atom is much the lighter. Reactants and products are each at their lowest found, and apart, from runs that aren't among those timed here. Atoms count as bonded within 1.22 times the sum of their covalent radii plus 0.1 Å, and hollows of different stacking aren't told apart.", "search": "The learned potential PET-MAD began 18 scans and 40 guesses with the bonds half made, and refined the lowest, which it also tried at 24 other places. Another learned potential climbed from 32 copies of the lowest tops. DFT tried 3 of the lowest paths, and a lower one may exist. Moves between sites and conformers are taken to be faster than the step. One calculator jumped between all these structures, which is the likely cause of any warning on its trajectory's energy.", "known_errors": ["Against 15 barriers of small molecules on Ru, Rh, Ir and NiAl, derived from measurements (three are those of functionals that match molecular beams, one of them RPBE), the mean absolute error was 0.41 eV (46% of the mean size) in rev-vdW-DF2, 0.50 (55%) in r²SCAN+rVV10, 0.35 (39%) in optB88-vdW and 0.16 (18%) in RPBE. On average rev-vdW-DF2 put the 7 from the gas 0.56 eV (77%) too low, the 5 splittings on the surface 0.29 eV (31%) too low and the 3 recombinations 0.28 eV (22%) too high. In rev-vdW-DF2, 29 differences between them of over 0.2 eV (0.87 on average) were 58% off, and 86% had the right sign. So rev-vdW-DF2 missed our pass mark (0.2 eV and 25%, with differences under 50% off and 85% right in sign). RPBE met it. Trends between faces are barely tested. No measured case had a halogen, a precursor or a large ligand, or was on Mo or a silicide.", "A random 162 steps were searched again on PET-MAD alone, about three times as hard and from another seed. In rev-vdW-DF2 its top was over 0.1 eV lower (about 14% of a typical barrier) in 24, and that much higher in 11. Only 10 of the lower ones were converged saddles that lead to the products, and those were at most 0.5 eV lower.", "As a test of the program alone, VASP made r²SCAN+rVV10 single points on the same structures for 1099 steps of smaller fragments without spin. Its barriers differed from our DFT code's by a mean 0.004 eV (0.6% of their mean size), and by at most 0.03."], "outcome": "The top is a saddle that was converged on DFT's forces, with a negative curvature along its mode. DFT relaxations from its two sides gave the structures before and after it. Those could stop at 0.05 eV/Å, so either may be a shelf and no true minimum.", "top_above_the_reactants_eV": {"rev-vdW-DF2": 0.62, "r²SCAN+rVV10": 0.65, "optB88-vdW": 0.68, "RPBE": 0.69, "range": "0.07 eV, 11% of their mean size (0.06 eV without RPBE)"}, "reaction_energy_eV": {"rev-vdW-DF2": -0.81, "r²SCAN+rVV10": -0.85, "optB88-vdW": -0.73, "RPBE": -0.77, "range": "0.12 eV, 15% of their mean size (0.12 eV without RPBE)", "signs": "agree"}, "rates": {"about": "By transition-state theory, at kT/h over the highest in free energy of the top and the two sides, with no tunnelling, diffusion or count of equivalent paths. Where two fragments meet, a constant is per site, and is to be multiplied by both coverages. The adsorbate's atoms vibrate harmonically on a rigid slab, with imaginary modes and those under 50 cm⁻¹ raised to that, which understates the entropy of what is loosely bound.", "°C": [200, 300, 400], "forward": {"rev-vdW-DF2_zero_point_change_to_the_top_eV": -0.09, "rev-vdW-DF2_prefactor_over_the_top_at_300_°C_per_s": "5.3e+12", "log10_rate_constant_per_s": {"rev-vdW-DF2": [7.0, 8.1, 8.8], "r²SCAN+rVV10": [6.7, 7.8, 8.6], "optB88-vdW": [6.3, 7.5, 8.3], "RPBE": [6.2, 7.4, 8.2], "range": [0.8, 0.7, 0.6], "range_without_RPBE": [0.7, 0.6, 0.5]}}, "backward": {"rev-vdW-DF2_zero_point_change_to_the_top_eV": 0.02, "rev-vdW-DF2_prefactor_over_the_top_at_300_°C_per_s": "3.5e+12", "log10_rate_constant_per_s": {"rev-vdW-DF2": [-2.8, -0.1, 1.7], "r²SCAN+rVV10": [-3.6, -0.8, 1.2], "optB88-vdW": [-2.7, 0.0, 1.8], "RPBE": [-3.3, -0.5, 1.4], "range": [0.9, 0.8, 0.6], "range_without_RPBE": [0.9, 0.8, 0.6]}}}, "in_rev-vdW-DF2": {"apart": {"CH3C(C)CC(CH)CH3*": "C to 4 Ru; C to 1 Ru (×2); C to 2 Ru (×2)", "CH*": "C to 4 Ru", "CH3C(C)CCCH3*": "C to 4 Ru; C to 1 Ru; C to 2 Ru (×2)"}, "along_the_path": {"before": {"eV_against_the_top_on_the_structures_mesh": -0.35, "parting_C8–C9_Å": 1.46, "bonded": "C to 4 Ru; C to 1 Ru (×2); C to 2 Ru (×2)"}, "top": {"eV_against_the_top_on_the_structures_mesh": 0.0, "parting_C8–C9_Å": 1.91, "bonded": "C to 4 Ru (×2); C to 1 Ru (×2); C to 2 Ru"}, "after": {"eV_against_the_top_on_the_structures_mesh": -0.2, "parting_C8–C9_Å": 2.63, "bonded": "C to 4 Ru (×2); C to 1 Ru (×2); C to 2 Ru"}}, "at_the_top": {"bonds_to_the_slab_Å": {"C1–Ru(s)": [2.08, 2.15, 2.17, 2.27], "C2–Ru(s)": [2.24], "C7–Ru(s)": [2.07, 2.16], "C8–Ru(s)": [2.05], "C9–Ru(s)": [2.18, 2.19, 2.21, 2.21]}, "own_bonds_Å": {"C1–C2": 1.46, "C2–C3": 1.51, "C2–C7": 1.44, "C7–C8": 1.42, "C8–C9": 1.91, "C8–C11": 1.5}, "bader_charge_e": -1.35, "bader_charges_e": {"C1": -0.57, "C2": -0.02, "C3": 0.03, "C7": -0.29, "C8": -0.13, "C9": -0.59, "C11": 0.04}, "work_function_eV": {"clean": 5.2, "with_it": 4.19}, "d_band_centre_of_the_bonded_atoms_when_clean_eV": -1.38, "largest_move_of_a_slab_atom_Å": 0.17, "wavenumbers_cm-1": "303i 106 111 159 178 204 236 256 289 329 357 371 391 441 489 522 552 675 713 782 917 947 981 996 999 1048 1179 1227 1337 1344 1392 1411 1413 1423 1428 2920 2921 2967 2984 2985 3004 3020", "structure_Å": "C1 0.00 0.00 0.89; C2 0.76 0.80 1.84; C3 0.11 1.58 2.96; H4 0.43 2.63 2.97; H5 -0.99 1.55 2.86; H6 0.37 1.12 3.93; C7 2.16 0.92 1.54; C8 3.17 1.84 1.91; C9 4.81 1.42 1.02; H10 5.31 1.41 2.00; C11 3.52 2.25 3.31; H12 4.39 2.93 3.32; H13 2.66 2.79 3.73; H14 3.72 1.37 3.95; Ru(s) 1.11 1.45 -0.27; Ru(s) 1.10 -1.33 -0.26; Ru(s) -1.52 -1.27 0.07; Ru(s) -1.52 1.44 0.01; Ru(s) 3.37 0.00 0.13; Ru(s) 3.39 2.86 0.14; Ru(s) 6.00 2.75 -0.24; Ru(s) 5.96 0.08 -0.25"}}, "run_times": ["a search for a fragment's poses with the learned potential PET-MAD (70 atoms): 523 s on 16 vCPUs (Intel Xeon).", "a search for a step's saddles with the learned potential PET-MAD (70 atoms): 507 s on 16 vCPUs (AMD EPYC).", "rev-vdW-DF2 search for a saddle and its ends in our DFT code, with the learned potential PET-MAD choosing the steps (70 atoms): 560 s on 16 vCPUs (AMD EPYC).", "rev-vdW-DF2 relaxation of a slab in our DFT code (56 atoms): 27 s on 16 vCPUs (AMD EPYC).", "rev-vdW-DF2 single point on a slab in our DFT code, with a search for lower electronic states, 3 runs (56 to 70 atoms): 19 to 386 s each on 16 vCPUs (AMD EPYC).", "r²SCAN+rVV10 single point on a slab in our DFT code, with a search for lower electronic states, 2 runs (56 to 70 atoms): 107 to 203 s each on 16 vCPUs (AMD EPYC).", "optB88-vdW single point on a slab in our DFT code, with a search for lower electronic states, 2 runs (56 to 70 atoms): 68 to 85 s each on 16 vCPUs (Intel Xeon).", "RPBE single point on a slab in our DFT code, with a search for lower electronic states, 2 runs (56 to 70 atoms): 29 to 100 s each on 16 vCPUs (AMD EPYC, Intel Xeon).", "searches for saddles and their ends with a learned potential, and not DFT (70 atoms): 23 s on one shared H100.", "rev-vdW-DF2 force constants of an adsorbate by finite differences in our DFT code, 3 runs (70 atoms): 318 to 1,639 s each on 16 vCPUs (AMD EPYC, Intel Xeon)."]}